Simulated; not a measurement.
{"formula": "Ge2P2S6", "space_group": "Pc", "property": "point defect", "of": {"defect": "interstitial H"}, "method": {"name": "r²SCAN+rVV10 supercell at one k-point, searched from several starting structures in PBEsol, corrected for its size, and set against HSE06's band edges", "program": "VASP 6.6.1, with our DFT code for the band edges and the permittivity, and pydefect 0.10.1 for the correction", "known_error": "Hydrogen's levels were 0.07 eV from measured ones on average in eight semiconductors; formation energies were 0.5 eV off for Schottky and Frenkel pairs, nearly all in halides, and a like calculation of neutral oxygen vacancies was 0.8 eV off."}, "notes": ["Charges from +1 to −1 were calculated, in a supercell of 60 atoms whose images lie 9.8 Å apart. There, at one mean-value k-point, away from Γ, VASP relaxed 14 defect structures with PBEsol, and then, with r²SCAN+rVV10, the best at each charge that the defect held. A relaxation stops, often at its first step in the second functional, once it is predicted to gain under 4 meV more in the first or 8 meV in the second, and that gain is counted. One that runs out of steps may have up to 50 meV left. The size correction (after Kumagai and Oba) uses a static permittivity of 9 to 21 by axis.", "H₂ is taken as no richer than at 1000 K and 1 bar, and all else is at 0 K. Steam and hydrogen's other gaseous compounds are counted only as solids at 0 K, so in a crystal that hydrogen reduces easily the true formation energy is higher.", "Only its likeliest places were calculated, so a lower one may have been missed. Only the nearest neighbours are listed, so longer bonds may be left out. HSE06 often makes so wide a gap too narrow, by a few tenths of an eV or, in the widest, by over 2 eV, so levels may lie further from one edge or both than is given, and one just inside the true gap may be missed. The edges' error also passes into the formation energies of charged states, and of those with a shallow or localised carrier.", "The remaining notes are on the crystal's structure and ground state.", "The gap in r²SCAN+rVV10 is typically 20 to 30% too narrow, by our tests."], "values": {"host_band_gap_eV": 2.89, "stable_charges": [1, -1], "transition_levels": [{"charges": "+1/-1", "above_valence_band_eV": 1.45, "below_conduction_band_eV": 1.45}], "formation_energy_with_fermi_level_at_valence_band_top_eV": {"+1": 0.17, "-1": 3.06}, "formation_energy_with_fermi_level_in_mid_gap_eV": 1.61, "growth_for_these_energies": {"favours_the_defect": "most", "chemical_potentials_from_elements_at_0_K_eV": {"H": -0.71}, "in_equilibrium_with": ["H₂ gas at 1000 K and 1 bar"]}}, "structure": {"cell": {"a": 6.398, "b": 7.442, "c": 11.456, "beta": 123.29}, "sites": [["Ge", "2a", 0, 0.0947, 0], ["Ge", "2a", 0.4294, 0.3554, 0.4645], ["P", "2a", 0.8321, 0.1365, 0.2346], ["P", "2a", 0.8292, 0.3556, 0.3659], ["S", "2a", 0.0524, 0.4567, 0.8591], ["S", "2a", 0.2018, 0.0715, 0.3388], ["S", "2a", 0.4757, 0.4519, 0.276], ["S", "2a", 0.649, 0.0689, 0.7574], ["S", "2a", 0.6759, 0.2262, 0.0384], ["S", "2a", 0.9667, 0.2328, 0.5529]], "relaxed_in": "r²SCAN+rVV10", "starting_structure": "a guess, made by putting other elements into another crystal's structure, and relaxing or resizing it with learned potentials"}, "ground_state": {"method": "r²SCAN+rVV10", "program": "our DFT code", "energy_above_hull_meV_per_atom": 19, "magnetic_order": "none"}, "notes_on_the_results": {"notes": ["Aligned by the mean electrostatic potential, HSE06's valence-band top lies 0.27 eV below r²SCAN+rVV10's, and its conduction-band bottom 0.27 eV above r²SCAN+rVV10's, whose gap is 2.35 eV with the supercell's settings. Unless it is said below, a deep level stays put while those edges move, so its depth changes by that edge's shift.", "The level (+1/−1) takes more than one electron at once (negative U), and there the charge 0 lies 0.28 eV higher with its hole self-trapped (and its self-interaction taken out).", "At a charge of +1, it has 1 S at 1.38 Å. At a charge of −1, it has 1 P at 1.41 Å.", "The following capture's numbers are only for information, and aren't settled, since one of its two states is never stable. At a charge of 0 the defect can capture an electron from the conduction-band bottom, which frees 1.73 eV. The atoms then move, by 5.7 amu^½ Å in mass-weighted distance, and give 0.83 eV to phonons, so the emission peaks at 0.90 eV. Of that relaxation, 0.14 eV is the correction for the cell's size, mostly for the ions' polarisation beyond it. The motion and its forces are only those within the cell. By the forces that set off that motion, the phonons' mean energy is 32 meV, and so the Huang–Rhys factor is 25. That makes the band 0.39 eV wide at half its height in the cold, and 0.52 eV at 300 K. The two states' parabolas cross 0.25 eV up, which is the classical barrier to capture without light. Any error in HSE06's gap passes into these energies. This capture is at the level (0/−1), 1.16 eV above the valence-band top and 1.73 eV below the conduction-band bottom. That isn't among the levels above, since the state at a charge of 0 misses being stable by 0.28 eV where it comes nearest. In that state the hole traps itself. 35% of its orbital is on one P, with 38% in all on three S nearby. The P's 3 bonds to S, of 2.06 Å, shorten by 0.02 Å, and its bond to P, of 2.42 Å, lengthens by 0.75 Å. The P moves 0.29 Å relative to those neighbours. A bond breaks between two P, which part from 2.42 to 3.17 Å.", "With the Fermi level at the valence-band top, the formation energy is 1.89 eV at a charge of 0. By these runs that charge is never stable."]}, "run_times": {"this_property": ["Our DFT code, r²SCAN single point (20 atoms, 24 k-points): 17 s on 4 vCPUs (AMD EPYC).", "Our DFT code, r²SCAN single point (20 atoms, 90 k-points): 13 s on 16 vCPUs (AMD EPYC).", "Our DFT code, r²SCAN single point with band energies, 2 runs (20 atoms, 24 k-points): 14 s (bands at 33 k-points) and 28 s (bands at 75 k-points) on 16 vCPUs (AMD EPYC).", "Our DFT code, r²SCAN single point with band energies (20 atoms, 24 k-points, bands at 9 k-points): 22 s on 4 vCPUs (AMD EPYC).", "Our DFT code, HSE06 single point with band energies (20 atoms, 24 k-points, bands at 3 k-points): 5.4 min on 16 vCPUs (AMD EPYC).", "Our DFT code, r²SCAN single point with band energies (20 atoms, 54 k-points, bands at 4 k-points): 7 s on 16 vCPUs (AMD EPYC).", "Our DFT code, r²SCAN DFPT Γ-point phonons, permittivity and Born charges with their ground state (20 atoms, 36 k-points, further k-points of its own for the field's response): 91 s on 16 vCPUs (AMD EPYC).", "pydefect, finite-size charge corrections, 39 runs: 2 to 6 s each on 4 vCPUs, summing to 2.3 min.", "Its runs, timed or not, include those on the perfect crystal, and any on an element, but not those behind its hull of competing phases."]}}